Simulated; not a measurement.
{"formula": "CsLiPaCl6", "space_group": "P-31c", "property": "effective masses", "method": {"name": "r²SCAN+rVV10 without spin–orbit coupling or phonons, as the bare bands' conductivity masses, averaged over each edge's carriers at 300 K", "program": "The DFT code and BoltzTraP2 26.3.1"}, "notes": ["A carrier's mass is the harmonic mean over directions.", "The distance to the next band is the least at one k-point, among the states within 0.1 eV of the edge.", "A density-of-states mass is that of one band with both spins which would hold as many carriers.", "The moments are held in their order, which a real crystal may have lost at 300 K. Another order, even of nearly the same energy, can halve or double a heavy mass.", "Values are capped at 50 mₑ. A heavier mass is only rough, and the interpolation's noise can make it far too light.", "In reality an actinide's 5f bands are much changed by spin–orbit coupling and by correlation, which are left out, so the figures for any edge that is made of them are only a rough guide.", "Coordinates of k are in the reciprocal axes of the conventional cell.", "The remaining notes are on the crystal's structure and ground state.", "Few compounds of Pa have been made, so a missing competing phase is likelier than usual.", "A partly filled 5f shell has several states in r²SCAN, and a calculation can end in one that is up to 0.1 eV per atom above the lowest, with another gap and another ranking of the magnetic orders.", "r²SCAN puts the filled 5f levels of protactinium too high and the empty ones too low, so the real gap may be much wider than r²SCAN's, as it was by 1.5 to 2 eV in our tests of three dioxides.", "With spin–orbit coupling a gap in r²SCAN+rVV10 is usually too narrow, so it needn't be nearer the real one than the gap without.", "r²SCAN+rVV10 can choose the wrong magnetic order, or give one to a crystal that really has none."], "caution": "Some of these results are doubtful; see the notes after them.", "structure": {"cell": {"a": 6.728, "c": 15.554}, "sites": [["Cs", "2b", 0, 0, 0], ["Li", "2c", "1/3", "2/3", 0.25], ["Pa", "2d", "2/3", "1/3", 0.25], ["Cl", "12i", 0.0082, 0.3713, 0.1531]], "relaxed_in": "r²SCAN+rVV10", "starting_structure": "a calculated one from the Alexandria database"}, "values": {"electron_mass_mₑ": "over 50", "electron_masses_by_direction_mₑ": {"in the ab plane": "over 50", "along c": "over 50"}, "electron_density_of_states_mass_mₑ": 26, "effective_density_of_conduction_states_at_300_K_per_cm3": 3.4e+21, "conduction_bottom_at": "near k = (0.5, −0.22, 0.11)", "distance_to_the_next_conduction_band_of_its_spin_eV": 0.0, "distance_to_the_conduction_bottom_of_the_other_spin_eV": 0.34, "hole_mass_mₑ": "over 50", "hole_masses_by_direction_mₑ": {"in the ab plane": "over 50", "along c": "over 50"}, "hole_density_of_states_mass_mₑ": 25, "effective_density_of_valence_states_at_300_K_per_cm3": 3.1e+21, "valence_top_at": "Γ", "distance_to_the_next_valence_band_of_its_spin_eV": 0.0, "distance_to_the_valence_top_of_the_other_spin_eV": "over 3"}, "ground_state": {"method": "r²SCAN+rVV10", "program": "dft", "energy_above_hull_meV_per_atom": 44, "magnetic_order": "ferromagnetic", "kind_of_order_is_decided_in_this_method": false}, "notes_on_the_results": {"notes": ["Electrons, whose edge lies at a point near k = (0.5, −0.22, 0.11): 84 mₑ in the ab plane and 260 along c, with a harmonic mean of 110. Their density-of-states mass, that of one band with both spins which would hold as many carriers as all their valleys do, is 26.2 mₑ. At the edge's own wavevector, the next band of its spin lies 0.01 eV higher. Among the states within 0.1 eV of the edge, that vertical distance falls to zero. The other spin's edge lies about 0.34 eV higher.", "The valence band comes within 0.02 eV of its top at a point near k = (0.5, −0.22, 0.11) too.", "Holes, whose edge lies at Γ: 30000 mₑ in the ab plane and 8300 along c, with a harmonic mean of 16000. Their band comes within 0.02 eV of that edge at a point near k = (0.5, −0.22, 0.11), where the gap counts as direct. Their density-of-states mass, that of one band with both spins which would hold as many carriers as all their valleys do, is 24.9 mₑ. Two bands of one spin meet at the edge, to within 5 meV. The other spin's edge lies about 3.19 eV lower.", "The gap of these bands, 1.35 eV, is well under HSE06's, 3.46, so their edges may be other states than the real ones, or have other shapes.", "The interpolation failed our checks on a uniform k-mesh of 108 points, so these masses are from one of 324, with any finer points near the band edges.", "A check of the slopes at some points suggests that the interpolation makes the electrons about 11% too heavy.", "The remaining notes are on the crystal's structure and ground state.", "The ground state's moments on protactinium are the spins alone, without the orbital moments that spin–orbit coupling brings. The real moments on protactinium, and their order, may be quite different, or they may vanish.", "The magnetic order is undecided, since the lowest states are too close to rank with confidence."], "on_the_method": {"known_error": "We have no test on magnets or on bands as narrow as its electrons' and holes', whose masses depend strongly on the functional, and whose real carriers often hop as small polarons."}}, "run_times": {"this_property": ["r²SCAN+rVV10 single point with band energies, 10 runs (18 atoms, 75 k-points, spin-polarised): from 8 s (bands at 1 k-point) to 2.0 min (bands at 320 k-points) on 16 vCPUs, summing to 7.7 min.", "BoltzTraP2, band interpolation and Boltzmann transport, 2 runs (18 atoms, 20 bands): 5 s (66 irreducible k-points) and 6 s (17 irreducible k-points) on 4 vCPUs (AMD EPYC).", "Together these used 2.1 vCPU-hours."]}}